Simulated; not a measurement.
{"film": "amorphous Ga–Zn oxide (Ga:Zn = 1:2)", "defect": "an oxygen vacancy", "method": "Plane-wave PAW DFT in VASP 6.6.1, with the potentials In_d, Ga_d_GW, Zn, O and H, at 450 eV, in a periodic amorphous cell of about 72 metal atoms, made self-consistent at the one k-point (¼, ¼, ¼). Each run begins with a rough one in PBEsol, which in a charged cell gives a BRMIX warning, as it starts from neutral atoms. Every run is a single point at a structure that r²SCAN relaxed in our DFT code, in a cell that a learned potential had quenched. A defect's structure is a minimum from a search about one site. It needn't be the lowest there, nor its charge the stable one. The cell has one defect for about 100 O, and a uniform background cancels any charge. Its O are matched to the perfect film's by the least movement, which also names any vacant site, and a distance from the defect is from the nearest of that site and its H. The O K edge is the absorption of X-rays by one O's 1s electron, in the dipole approximation, as the mean of three polarisations. The cell is made self-consistent, without spin, with a whole 1s electron or half of one taken from that O and from the cell, in the meta-GGA r²SCAN or LAK. With that density held, the empty levels are found at four special k-points. A line's energy is its level, plus the cost in total energy of the whole hole in the same functional, plus one constant for each method, which puts crystalline ZnO's highest peak at 537.6 eV, the median of seven published spectra, which span 1.1 eV. Lines are Gaussians, 1 eV wide at half height, and there are no vibrations or excitations of a second electron. Everything is for 528 to 548 eV. The edge is where the cross-section first reaches 0.25 Mb, the mean energy is weighted by it, and a peak is a maximum that stands out by 3% of the highest. An initial-state shift is the depth of r²SCAN's 1s level with no hole, less the mean in the perfect cell. For that, the levels of the half of the atoms that lie furthest from the defect are aligned with the perfect cell's. The O is the hydroxyl's, or at a vacancy the one within 4 Å whose level the vacancy changes most, up or down. It's compared with the O at the same site of the perfect film. A film's spectrum would be the mean over all its O. In, Ga and Zn count as bonded to O within 2.65, 2.35 and 2.5 Å, and to H within 2.45, 2.2 and 2.25, and H to O within 1.3.", "film's_making": "The film is modelled by 7 cubic, periodic and stoichiometric cells of 156 atoms, with no surface and no hydrogen of their own. A learned potential cooled each from a melt, at 30 K/ps from 1,900 to 700 K, at no pressure. Most compositions were cooled more slowly, but those like this one then tend to crystallise. 1 more of this film's cells was dropped for beginning to crystallise. r²SCAN relaxed the cells to zero pressure, though a cube keeps a shear stress of about 1 GPa, and aged them: it put a vacancy (neutral, and +2) or a proton at each O, or a hydride beside each metal atom, relaxed, undid that and relaxed again, and kept any form that was over 0.04 eV lower with no O–O or metal–metal bond. A wider search can still find lower ones. A sputtered or ALD film isn't made so, and its structure may differ.", "known_errors": "At three sites in r²SCAN with a whole hole, a 3×3×3 mesh in place of the four k-points changed the cross-section by 1% on average, and moved the edge and peaks by at most 0.1 eV, though a faint peak can come or go. No larger cell was tried, and no second code has repeated a spectrum.", "lab_check": "Six measured peaks of crystalline β-Ga₂O₃, In₂O₃ and Mg(OH)₂ were compared with our nearest ones. On the scale that we had fixed beforehand, from the highest peaks of ZnO and MgO, r²SCAN's with a whole hole were 1.0 eV off on average, or 30% of the peaks' spacing, which misses our bar of 15%. That matched different peaks of MgO, so after seeing the spectra we set the scale here on ZnO alone. On it the miss is 0.5 eV (15%) with a whole hole in either functional, which is no fresh test. Half a hole does as well on the oxides, but gives no separate first peak in the hydroxide. The heights weren't checked, and we found no measured spectrum of a film like these or of a defect.", "series": "O K edges: oxygen vacancies in amorphous Ga–Zn oxide (Ga:Zn = 1:2)", "cell": {"name": "cell 4, site 152", "atoms_with_no_defect": "Ga24 Zn48 O84", "side_Å": 12.56, "film's_density_g/cm³": 5.14}, "charge": "0", "metals_about_the_vacant_site_in_the_perfect_film": "GaZn3", "atoms_within_4_Å_of_the_defect_or_described_below,_by_their_numbers_in_this_cell,_xyz_in_Å": "the vacant site: 0.00 0.00 0.00; Zn 33: 0.81 -0.85 0.92; Ga 22: -0.82 1.19 0.93; Zn 24: 1.58 0.92 -1.16; Zn 43: -0.80 -1.42 -1.45; O 95: 2.63 -0.41 0.17; O 129: -1.49 2.37 -0.33; O 134: -2.24 -0.19 -1.82; O 118: 0.26 1.67 -2.47; O 83: 0.29 2.02 2.28; O 81: 1.09 -2.93 0.27; O 126: 0.75 -1.22 2.82; O 141: 2.26 2.28 0.21; Zn 38: -1.89 1.77 -2.12; O 98: 0.21 -1.30 -3.13; O 127: -2.91 -1.56 0.93; Zn 68: -3.42 -0.29 -0.28; O 110: -2.24 1.37 2.33; O 152: -1.52 -3.15 -1.08; Ga 21: 3.51 1.09 0.83; Ga 2: 0.05 0.44 -3.82; O 139: 2.97 0.37 -2.46", "O": "atom 95", "is": "the most changed O within 4 Å", "neighbours_(and_how_many_O_each_metal_has)": "Ga at 1.86 Å (4 O), Zn at 2.02 Å (3 O), Zn at 2.03 Å (5 O), Zn at 2.15 Å (4 O)", "from_the_defect_Å": 2.67, "in_the_perfect_film": "Ga at 1.83 Å (4 O), Zn at 1.92 Å (4 O), Zn at 1.98 Å (5 O), Zn at 2.47 Å (5 O)", "moved_from_there_Å": 0.29, "initial-state_shift_in_r²SCAN_eV": -0.09, "of_which_the_change_from_the_perfect_film_eV": 0.32, "absorption_in_the_perfect_film": {"cross-section_in_Mb_at_every_0.5_eV_from_528_eV": {"r²SCAN, whole hole": "0.00 0.00 0.00 0.00 0.00 0.00 0.02 0.07 0.16 0.28 0.46 0.70 0.88 0.92 1.03 1.14 0.97 0.83 0.91 0.98 0.93 0.81 0.71 0.65 0.50 0.41 0.38 0.38 0.37 0.36 0.36 0.35 0.36 0.41 0.42 0.40 0.38 0.37 0.39 0.40 0.37", "r²SCAN, half a hole": "0.00 0.00 0.00 0.00 0.00 0.02 0.05 0.10 0.17 0.26 0.41 0.60 0.70 0.78 0.98 1.05 0.97 1.01 1.12 1.21 1.20 1.09 1.01 0.87 0.69 0.58 0.54 0.51 0.47 0.45 0.43 0.44 0.49 0.51 0.48 0.47 0.45 0.46 0.47 0.45 0.42", "LAK, whole hole": "0.00 0.00 0.00 0.00 0.00 0.01 0.03 0.08 0.17 0.29 0.49 0.73 0.86 0.90 1.03 1.09 0.91 0.82 0.91 0.94 0.88 0.75 0.67 0.62 0.48 0.40 0.37 0.37 0.36 0.35 0.34 0.34 0.36 0.41 0.42 0.39 0.37 0.36 0.38 0.39 0.35"}, "peaks_in_eV_(and_Mb)": {"r²SCAN, whole hole": "535.4 (1.14), 537.5 (0.98), 544.8 (0.43)", "r²SCAN, half a hole": "535.4 (1.06), 537.7 (1.22), 544.4 (0.51)", "LAK, whole hole": "535.3 (1.10), 537.4 (0.95), 544.8 (0.42)"}, "edge_eV": {"r²SCAN, whole hole": 532.4, "r²SCAN, half a hole": 532.47, "LAK, whole hole": 532.36}, "mean_energy_eV": {"r²SCAN, whole hole": 538.74, "r²SCAN, half a hole": 539.12, "LAK, whole hole": 538.7}}, "absorption_with_the_defect": {"cross-section_in_Mb_at_every_0.5_eV_from_528_eV": {"r²SCAN, whole hole": "0.00 0.00 0.00 0.00 0.00 0.01 0.04 0.15 0.32 0.41 0.53 0.77 0.95 0.96 0.93 1.02 0.97 0.79 0.75 0.80 0.85 0.75 0.62 0.59 0.55 0.48 0.42 0.42 0.43 0.42 0.41 0.40 0.39 0.39 0.39 0.38 0.37 0.37 0.37 0.38 0.37", "r²SCAN, half a hole": "0.00 0.00 0.00 0.00 0.01 0.04 0.12 0.24 0.31 0.38 0.51 0.68 0.82 0.88 0.98 1.13 1.09 1.00 0.91 0.99 1.03 0.91 0.83 0.79 0.73 0.62 0.57 0.56 0.55 0.52 0.49 0.49 0.49 0.48 0.47 0.45 0.43 0.43 0.44 0.42 0.43", "LAK, whole hole": "0.00 0.00 0.00 0.00 0.00 0.01 0.06 0.18 0.33 0.40 0.54 0.78 0.93 0.94 0.94 1.01 0.92 0.77 0.73 0.77 0.80 0.68 0.56 0.55 0.53 0.47 0.41 0.40 0.41 0.41 0.39 0.39 0.39 0.39 0.40 0.38 0.37 0.36 0.37 0.37 0.36"}, "peaks_in_eV_(and_Mb)": {"r²SCAN, whole hole": "534.2 (0.97), 535.7 (1.03), 537.9 (0.85)", "r²SCAN, half a hole": "535.6 (1.13), 537.8 (1.04)", "LAK, whole hole": "535.5 (1.02), 537.8 (0.81)"}, "edge_eV": {"r²SCAN, whole hole": 531.78, "r²SCAN, half a hole": 531.53, "LAK, whole hole": 531.7}, "mean_energy_eV": {"r²SCAN, whole hole": 538.63, "r²SCAN, half a hole": 538.88, "LAK, whole hole": 538.59}}, "change_from_the_perfect_film_eV": {"edge": {"r²SCAN, whole hole": -0.63, "r²SCAN, half a hole": -0.93, "LAK, whole hole": -0.66}, "mean energy": {"r²SCAN, whole hole": -0.11, "r²SCAN, half a hole": -0.24, "LAK, whole hole": -0.1}}, "run_times": ["r²SCAN ground state, with core levels and field gradients, in VASP, 2 runs (155 to 156 atoms): 469 to 521 s each on 16 vCPUs (Intel Xeon).", "r²SCAN single point with a core hole, and its absorption at that density, in VASP, 2 runs (155 to 156 atoms): 1,196 to 2,139 s each on 16 vCPUs (AMD EPYC, Intel Xeon).", "r²SCAN single point with half a core hole, and its absorption at that density, in VASP, 2 runs (155 to 156 atoms): 1,254 to 2,061 s each on 16 vCPUs (AMD EPYC, Intel Xeon).", "LAK single point with a core hole, and its absorption at that density, in VASP, 2 runs (155 to 156 atoms): 1,403 to 1,788 s each on 16 vCPUs (AMD EPYC, Intel Xeon).", "LAK ground state, with core levels and field gradients, in VASP, 2 runs (155 to 156 atoms): 581 to 734 s each on 16 vCPUs (AMD EPYC)."]}